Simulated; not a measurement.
{"formula": "Bi2SbSe3", "space_group": "P-3m1", "property": "optical response and colour of a metal", "method": {"name": "r²SCAN+rVV10", "program": "dft", "known_error": "In our tests on 21 metals, its reflectance near 633 nm missed the measured one by 4 percentage points in the median, but by 19 to 28 in copper, TiN and AuAl₂, and in an earlier test by 38 in VN."}, "notes": ["The spectrum is that of independent particles, without local fields or spin–orbit coupling. The free electrons' damping isn't calculated, but taken as 0.1 eV. The transitions between bands are smeared by 0.1 eV, and their lifetimes, which would smooth peaks and dips, are left out.", "A reflectance is a flat surface's at normal incidence, and the colour is that of its mirror reflection in daylight. They and ε are means over polarisations. The film is free-standing and has that mean ε, and the sunlight is AM1.5G. The sphere is far smaller than the wavelength, and a value for a range is a mean over photon energy.", "Local fields would change ε most for light polarised perpendicular to its layers."], "caution": "Some of these results are doubtful; see the notes after them.", "values": {"unscreened_plasma_energy_of_free_electrons_eV": null, "polarisation_of_plasmon_and_onset": "none, as they are those of the mean ε", "lowest_plasmon_eV": null, "interband_onset_eV": null, "reflectance_percent": {"450 nm": 61, "550 nm": 53, "633 nm": 48, "650 nm": 47}, "permittivity_at_633_nm": {"ε1": 25, "ε2": 13}, "interband_ε2": {"0.5 eV": 9.4, "0.75 eV": 7.1, "1 eV": 9.0, "1.25 eV": 8.8, "1.5 eV": 9.9, "2 eV": 14, "3 eV": 33, "5 eV": 4.4}, "colour_CIELAB": {"L*": 78, "a*": -2, "b*": -7, "C*": 8}, "sunlight_absorbed_by_an_opaque_piece_percent": 51, "daylight_through_a_10_nm_film_percent": 16, "width_of_hyperbolic_range_eV": 0.0, "absorption_of_a_small_sphere_in_water_um2_per_um3": {"400 to 700 nm": 5.2, "700 to 1350 nm": 2.0}, "mean_interband_ε2_from_800_to_2500_nm": 8.5}, "structure": {"cell": {"a": 4.172, "c": 23.536}, "sites": [["Bi", "2c", 0, 0, 0.1242], ["Bi", "2d", "1/3", "2/3", 0.2867], ["Sb", "2d", "1/3", "2/3", 0.5334], ["Se", "2c", 0, 0, 0.3527], ["Se", "2d", "1/3", "2/3", 0.059], ["Se", "2d", "1/3", "2/3", 0.794]], "relaxed_in": "r²SCAN+rVV10", "starting_structure": "a calculated one, made by putting other elements into a structure from the Materials Project or the Crystallography Open Database and relaxing it with the learned potential PET-OMat"}, "ground_state": {"method": "r²SCAN+rVV10", "program": "dft", "energy_above_hull_meV_per_atom": 5, "magnetic_order": "none"}, "notes_on_the_results": {"notes": ["In this method it is a semimetal, whose few free carriers depend on how the Fermi level is smeared. Their plasma energy comes out about 0.6 eV (0.8 across c and 0.2 along c), which is too rough to count as a value, and the plasmon gets none either.", "Up to 8 eV, the mean ε₂ of the transitions between bands has a local peak of 36 at 2.7 eV. It is already over 1 at 0.3 eV, the lowest energy that is looked at, so no onset is given.", "At 633 nm, depending on the polarisation, it reflects 50% across c and 43% along c, a contrast of 7 points.", "The absorption of a small sphere of it in water has no strong, clear peak between 0.5 and 5 eV, but rises to 96 μm² per μm³ by 5 eV. The sphere's plasmon needs ε₁ near −3.5 and a small ε₂.", "From 2.82 eV to 3.15 eV, ε₁ is negative for one polarisation and positive for another, and that is the widest of several such stretches. But to count as hyperbolic it has to be larger in size than ε₂ in both, and no such range is 0.05 eV wide. Within that stretch it comes nearest at 3.01 eV, where ε is −6.2 + 31i across c and 8.0 + 37i along c.", "The remaining notes are on the crystal's structure and ground state.", "Spin–orbit coupling takes the ground state's density of states at the Fermi level from 0.04 to 0.10 per eV per atom."]}, "run_times": {"this_property": ["r²SCAN+rVV10 single point with independent-particle optics (12 atoms, 225 k-points, 96 empty bands): 9.1 min on 16 vCPUs (AMD EPYC)."]}}